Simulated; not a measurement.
{"formula": "BaLa2", "space_group": "I4/mmm", "property": "plasma frequency and Fermi velocity", "method": {"name": "r²SCAN", "program": "The DFT code and BoltzTraP2 26.3.1", "known_error": "In our tests on 28 metals, its plasma frequencies missed the measured ones by 13% in the median and were mostly too high, most of all in the magnets Fe and FeSn, at 1.7 and 2.6 times the measured."}, "notes": ["BoltzTraP2 interpolated the bands from 1574 irreducible k-points. The sums over the Fermi surface are at 300 K, without spin–orbit coupling, averaged over magnetic domains. The plasma frequency is Drude's, unscreened. All electrons are taken to have one mean free path λ, which isn't calculated. Correlations that make electrons heavier are left out.", "These are the figures of the magnetic order that is given, and can change much with that order."], "caution": "The crystal's structure or ground state is in some doubt; see the notes after the results.", "structure": {"cell": {"a": 3.915, "c": 17.91}, "sites": [["Ba", "2a", 0, 0, 0], ["La", "4e", 0, 0, 0.319]], "relaxed_in": "r²SCAN", "starting_structure": "a calculated one from the Alexandria database"}, "values": {"plasma_frequency_eV": 1.93, "rms_fermi_velocity_1e5_m_per_s": 2.42, "resistivity_times_mean_free_path_1e-16_ohm_m2": 34.5, "lowest_plasma_frequency_eV": 1.6, "highest_plasma_frequency_eV": 2.08, "resistivity_times_mean_free_path_along_best_axis_1e-16_ohm_m2": 30.3, "resistivity_times_mean_free_path_along_worst_axis_1e-16_ohm_m2": 47.9}, "ground_state": {"method": "r²SCAN", "program": "dft", "energy_above_hull_meV_per_atom": null, "magnetic_order": "antiferromagnetic"}, "notes_on_the_results": {"notes": ["The plasma frequency is 2.08 eV in the ab plane and 1.60 along c, with a root mean square of 1.93. On their own k-mesh, these sums have 1.11 states per eV and atom at the Fermi level.", "The resistivity times λ is 30.3 × 10⁻¹⁶ Ω m² in the ab plane and 47.9 along c, with a harmonic mean of 34.5.", "The remaining notes are on the crystal's structure and ground state.", "Each spin is spread over several atoms or lies between them. The spin density's absolute value adds up to 1.98 μB per formula unit, and the moments within atomic spheres, without their signs, to 0.02. The state that counts as parallel spins has a net moment of 0.16 μB per formula unit, though part of that state's own spin density is opposed, so that its absolute value adds up to 1.56. DFT often gives a metal weak moments that the real one lacks, so this one's may not be real.", "In its magnetic order, a distortion strains the crystal by up to 0.6% and shifts atoms by up to 0.01 Å, which is averaged out in the structure that is given."]}, "run_times": {"this_property": ["r²SCAN single point with band energies, 5 runs (6 atoms, 800 k-points, spin-polarised): from 3.9 min (bands at 85 k-points) to 6.7 min (bands at 320 k-points) on 4 vCPUs (Intel Xeon), summing to 27 min.", "r²SCAN single point with band energies, 3 runs (6 atoms, 800 k-points, spin-polarised): from 78 s to 2.0 min (both of those: bands at 787 k-points) on 16 vCPUs (Intel Xeon), summing to 4.9 min.", "BoltzTraP2, band interpolation and Boltzmann transport, 4 runs (6 atoms, 14 bands): from 3 s (205 irreducible k-points) to 15 s (1,574 irreducible k-points) on 4 vCPUs (AMD EPYC), summing to 27 s.", "Together these used 3.1 vCPU-hours."]}}